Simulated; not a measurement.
{"material": "ScRu on c-BN(110)", "family": "contacts to nitride semiconductors", "design": {"semiconductor": "c-BN", "face": "(110)", "contact": "ScRu"}, "name": "ScRu on c-BN(110)", "semiconductor": "c-BN", "semiconductor_face": "(110)", "contact": "ScRu", "contact_structure": "relaxed from COD 1523180", "contact_space_group": "Pm-3m", "spin": "none, so any magnetic order is left out", "terminating_element": null, "segregated_element": null, "method": "Periodic cells of alternating semiconductor and contact, each with two interfaces and its own orientation of the contact, which takes the strain. The learned potential PET-MAD chose each cell's endings and arrangement. Our DFT code then relaxed all but the semiconductor's middle in r²SCAN (PAW, 480 eV). A barrier joins r²SCAN's Fermi level to the bulk's HSE06 band edges through the electrostatic potential in that middle, with spin–orbit coupling in the valence edge. It and the interface energy are means of the cell's two interfaces. The interface energy is against the bulk semiconductor and the strained contact, whose strain energy is the learned potential's, at the chemical potentials given, which are in the middle of any range that is left free, and against the pure element for any added atoms. That with no reservoir has each cell at the potentials that favour it least, of those that the two crystals allow. A relaxation has settled once its forces are under 0.12 eV/Å and the next step promises under 0.03 eV, or once they are under 0.35 eV/Å and two steps have gained under 0.03 eV.", "check_against_measurements": {"summary": "This method failed its comparison with measurements on such contacts. Against published electron barriers of 13 contacts on GaN and AlN, it was 1.16 eV off (root mean square), though studies of n-type and p-type layers differ by more than that among themselves. Within one study, the difference between two contacts was 1.00 eV off, which is worse than the 0.42 eV of predicting none. AlGaN₂, BN, most compounds and interface energies are unchecked. That comparison came before the search was made to favour stoichiometric faces, and a rerun of most of its cases was still worse than predicting none. The calculated gaps of GaN and AlN are 3.15 and 5.61 eV, against a measured 3.43 (Liu et al., MRS Proceedings) and 6.02 (Physical Review B 82, 075208, 2010). So these values are this method's, and aren't known to be a real contact's.", "properties": {}}, "notes": ["with one cell, the barrier is that of the arrangement found, and another search could give a different one", "every interface is clean and at 0 K; the search lets the outer 3 to 4 Å of each crystal mix, which for a reactive metal can take up most or all of the contact, as that may be only 11 Å thick", "the search is short and can miss the lowest arrangement, and the barriers have no image lowering or band bending", "the k-mesh is shifted to leave out the zone's centre, so states at a band's very edge aren't sampled; a negative barrier means that the Fermi level lies in the band, and its size is rough", "VASP supplied the band edges' small steps from the k-mesh to the true extrema, and the spin–orbit shift", "in choosing the cells, any more or less N than a stoichiometric face has was priced at whichever end of the semiconductor's range of chemical potentials favours it least"], "electron_barrier_eV": 3.31, "hole_barrier_eV": 2.47, "hse06_band_gap_eV": 5.78, "interface_energy_J_per_m2": 2.78, "interface_energy_with_no_reservoir_J_per_m2": 2.78, "values_are": "means over the cells", "cells_without_a_result": 0, "barrier_standard_error_eV": 0.27, "barrier_standard_error_is": "from the 0.27 eV by which such a contact's cells usually scatter", "chemical_potentials_against_the_elements_eV": {"B": -1.32, "N": -1.32, "Sc": -0.58, "Ru": -0.58}, "cells": [{"contact_face": "(110)", "contact_strains_percent": [-2.0, -2.0], "area_angstrom2": 27.7, "formula": "B48N48Ru12Sc12", "electron_barrier_eV": 3.31, "hole_barrier_eV": 2.47, "interface_energy_J_per_m2": 2.78, "k_mesh": [6, 4, 1], "largest_force_eV_per_angstrom": 0.248, "relaxation_settled": true, "thickest_mixed_layer_angstrom": 0.0, "contact_atoms": 24, "contact_atoms_over_3.6_angstrom_from_the_semiconductors": 16, "structure_from_the_learned_potential": {"lattice_angstrom": [[2.555, 3.613, 0.0], [-5.11, 3.613, 0.0], [-0.013, -1.798, 34.625]], "species": ["Sc", "Sc", "Ru", "Ru", "Sc", "Sc", "Ru", "Ru", "N", "B", "B", "N", "B", "N", "B", "N", "B", "N", "N", "B", "N", "N", "B", "B", "N", "B", "B", "B", "N", "B", "N", "N", "B", "N", "B", "B", "N", "N", "N", "N", "N", "B", "B", "B", "N", "N", "N", "B", "B", "B", "N", "N", "N", "B", "B", "B", "N", "N", "N", "B", "B", "B", "N", "N", "N", "B", "B", "B", "N", "N", "N", "B", "B", "B", "N", "N", "B", "B", "B", "N", "N", "N", "B", "N", "B", "B", "N", "B", "B", "B", "N", "N", "B", "B", "N", "N", "B", "N", "N", "B", "N", "B", "B", "N", "Ru", "Ru", "Sc", "Sc", "Ru", "Ru", "Sc", "Sc", "Sc", "Sc", "Ru", "Ru", "Sc", "Sc", "Ru", "Ru"], "cartesian_positions_angstrom": [[-1.186, 1.25, -13.87], [-3.774, 3.058, -13.861], [-1.196, 3.96, -13.821], [1.346, 2.145, -13.808], [-2.503, 4.856, -11.574], [0.094, 3.111, -11.539], [-2.544, 2.117, -11.46], [0.166, 0.379, -11.398], [-2.562, 6.264, -9.634], [1.209, 1.83, -9.51], [-1.276, 1.881, -9.506], [-2.532, 2.708, -9.487], [-1.224, 5.528, -9.477], [-0.016, 2.687, -9.477], [2.554, 3.6, -8.319], [1.281, 4.483, -8.32], [-2.543, 3.645, -8.294], [-3.835, 4.493, -8.296], [-1.269, 4.521, -8.308], [0.002, 3.619, -8.284], [-2.556, 6.319, -7.039], [-2.55, 2.715, -7.02], [-1.271, 1.81, -7.018], [1.273, 1.81, -7.008], [0.001, 2.714, -7.004], [-1.271, 5.424, -7.012], [-0.004, -0.007, -5.748], [-0.001, 3.611, -5.738], [-1.279, 0.897, -5.752], [-2.558, 3.609, -5.744], [-3.837, 4.514, -5.741], [-1.282, 4.512, -5.738], [-1.281, 1.8, -4.472], [-2.557, 6.318, -4.473], [1.277, 1.806, -4.461], [-1.283, 5.416, -4.465], [-0.006, 2.703, -4.468], [-2.56, 2.702, -4.473], [-1.278, 4.517, -3.194], [-3.832, 4.517, -3.194], [-1.278, 0.903, -3.194], [-2.555, 3.613, -3.194], [-5.11, 3.613, -3.194], [0.0, 3.613, -3.194], [-2.555, 2.71, -1.916], [-2.555, 6.323, -1.916], [0.0, 2.71, -1.916], [-1.278, 5.42, -1.916], [1.278, 1.807, -1.916], [-1.278, 1.807, -1.916], [-1.278, 4.517, -0.639], [-3.832, 4.517, -0.639], [-1.278, 0.903, -0.639], [-2.555, 3.613, -0.639], [0.0, 0.0, -0.639], [0.0, 3.613, -0.639], [-2.555, 2.71, 0.639], [-2.555, 6.323, 0.639], [0.0, 2.71, 0.639], [-1.278, 5.42, 0.639], [-3.832, 5.42, 0.639], [-1.278, 1.807, 0.639], [-1.278, 4.517, 1.916], [-3.832, 4.517, 1.916], [-1.278, 0.903, 1.916], [-2.555, 3.613, 1.916], [-5.11, 3.613, 1.916], [0.0, 3.613, 1.916], [-2.555, 2.71, 3.194], [-2.555, 6.323, 3.194], [0.0, 2.71, 3.194], [-1.278, 5.42, 3.194], [1.278, 1.807, 3.194], [-1.278, 1.807, 3.194], [-1.28, 4.515, 4.468], [-3.84, 4.513, 4.469], [-0.005, -0.003, 4.472], [-0.005, 3.611, 4.47], [-2.557, 3.616, 4.468], [-1.283, 0.895, 4.471], [-2.563, 6.32, 5.744], [-0.012, 2.7, 5.744], [-1.283, 5.417, 5.739], [-2.563, 2.711, 5.746], [1.274, 1.801, 5.746], [-1.292, 1.801, 5.742], [-1.28, 4.514, 7.001], [-0.012, 3.602, 7.014], [0.01, 0.005, 7.013], [-2.552, 3.611, 7.02], [-3.823, 4.522, 7.024], [-1.285, 0.889, 7.028], [-1.274, 5.42, 8.286], [1.285, 1.839, 8.298], [-2.547, 6.324, 8.307], [-0.01, 2.679, 8.306], [-1.284, 1.786, 8.313], [-2.552, 2.676, 8.323], [-1.294, 4.495, 9.483], [0.056, 0.109, 9.477], [-3.808, 4.518, 9.488], [-2.553, 3.69, 9.509], [-0.067, 3.642, 9.509], [1.274, 4.46, 9.634], [-1.107, 2.181, 11.411], [-3.821, 3.922, 11.462], [-1.178, 4.917, 11.543], [1.333, 3.046, 11.575], [0.067, 3.951, 13.806], [-2.476, 5.766, 13.82], [0.057, 1.252, 13.862], [-2.464, 3.056, 13.869], [1.345, 3.054, 16.151], [-1.21, 4.864, 16.156], [-3.76, 3.961, 16.169], [-1.214, 2.144, 16.174], [0.064, 1.254, 18.468], [-2.491, 3.057, 18.474], [-2.495, 5.762, 18.45], [0.068, 3.964, 18.455]]}, "structure_relaxed_in_r2scan": {"lattice_angstrom": [[2.555, 3.613, 0.0], [-5.11, 3.613, 0.0], [-0.009, -1.825, 34.582]], "species": ["Sc", "Sc", "Ru", "Ru", "Sc", "Sc", "Ru", "Ru", "N", "B", "B", "N", "B", "N", "B", "N", "B", "N", "N", "B", "N", "N", "B", "B", "N", "B", "B", "B", "N", "B", "N", "N", "B", "N", "B", "B", "N", "N", "N", "N", "N", "B", "B", "B", "N", "N", "N", "B", "B", "B", "N", "N", "N", "B", "B", "B", "N", "N", "N", "B", "B", "B", "N", "N", "N", "B", "B", "B", "N", "N", "N", "B", "B", "B", "N", "N", "B", "B", "B", "N", "N", "N", "B", "N", "B", "B", "N", "B", "B", "B", "N", "N", "B", "B", "N", "N", "B", "N", "N", "B", "N", "B", "B", "N", "Ru", "Ru", "Sc", "Sc", "Ru", "Ru", "Sc", "Sc", "Sc", "Sc", "Ru", "Ru", "Sc", "Sc", "Ru", "Ru"], "cartesian_positions_angstrom": [[-1.199, 1.29, -13.872], [-3.788, 3.099, -13.864], [-1.219, 4.006, -13.842], [1.337, 2.188, -13.802], [-2.519, 4.889, -11.612], [0.063, 3.156, -11.557], [-2.546, 2.16, -11.504], [0.151, 0.419, -11.389], [-2.556, 6.264, -9.624], [1.233, 1.849, -9.491], [-1.261, 1.874, -9.509], [-2.519, 2.698, -9.5], [-1.221, 5.534, -9.476], [0.004, 2.685, -9.489], [2.555, 3.602, -8.318], [1.288, 4.483, -8.316], [-2.535, 3.645, -8.307], [-3.829, 4.494, -8.3], [-1.263, 4.521, -8.31], [0.008, 3.616, -8.296], [-2.556, 6.316, -7.026], [-2.547, 2.712, -7.019], [-1.27, 1.806, -7.027], [1.271, 1.808, -7.013], [-0.0, 2.711, -7.0], [-1.27, 5.429, -7.018], [0.001, 0.005, -5.749], [0.002, 3.618, -5.739], [-1.275, 0.906, -5.748], [-2.547, 3.618, -5.749], [-3.828, 4.516, -5.745], [-1.273, 4.526, -5.741], [-1.274, 1.807, -4.469], [-2.553, 6.324, -4.474], [1.278, 1.809, -4.468], [-1.271, 5.427, -4.465], [0.001, 2.711, -4.466], [-2.548, 2.714, -4.472], [-1.278, 4.517, -3.194], [-3.832, 4.517, -3.194], [-1.278, 0.903, -3.194], [-2.555, 3.613, -3.194], [-5.11, 3.613, -3.194], [0.0, 3.613, -3.194], [-2.555, 2.71, -1.916], [-2.555, 6.323, -1.916], [0.0, 2.71, -1.916], [-1.278, 5.42, -1.916], [1.278, 1.807, -1.916], [-1.278, 1.807, -1.916], [-1.278, 4.517, -0.639], [-3.832, 4.517, -0.639], [-1.278, 0.903, -0.639], [-2.555, 3.613, -0.639], [0.0, 0.0, -0.639], [0.0, 3.613, -0.639], [-2.555, 2.71, 0.639], [-2.555, 6.323, 0.639], [0.0, 2.71, 0.639], [-1.278, 5.42, 0.639], [-3.832, 5.42, 0.639], [-1.278, 1.807, 0.639], [-1.278, 4.517, 1.916], [-3.832, 4.517, 1.916], [-1.278, 0.903, 1.916], [-2.555, 3.613, 1.916], [-5.11, 3.613, 1.916], [0.0, 3.613, 1.916], [-2.555, 2.71, 3.194], [-2.555, 6.323, 3.194], [0.0, 2.71, 3.194], [-1.278, 5.42, 3.194], [1.278, 1.807, 3.194], [-1.278, 1.807, 3.194], [-1.277, 4.512, 4.462], [-3.825, 4.519, 4.47], [0.008, 0.002, 4.469], [0.004, 3.613, 4.469], [-2.553, 3.609, 4.472], [-1.272, 0.902, 4.472], [-2.543, 6.323, 5.742], [0.008, 2.706, 5.746], [-1.268, 5.414, 5.738], [-2.547, 2.706, 5.752], [1.289, 1.808, 5.748], [-1.271, 1.805, 5.75], [-1.276, 4.514, 7.004], [-0.004, 3.611, 7.015], [0.012, 0.003, 7.016], [-2.55, 3.612, 7.025], [-3.825, 4.52, 7.021], [-1.273, 0.89, 7.03], [-1.273, 5.424, 8.296], [1.29, 1.839, 8.31], [-2.546, 6.327, 8.312], [-0.006, 2.687, 8.305], [-1.285, 1.794, 8.318], [-2.55, 2.679, 8.317], [-1.287, 4.492, 9.489], [0.045, 0.114, 9.479], [-3.809, 4.506, 9.503], [-2.552, 3.681, 9.511], [-0.057, 3.658, 9.492], [1.265, 4.458, 9.626], [-1.14, 2.22, 11.393], [-3.837, 3.958, 11.505], [-1.227, 4.954, 11.559], [1.3, 3.072, 11.611], [0.048, 3.982, 13.804], [-2.508, 5.802, 13.843], [0.032, 1.28, 13.864], [-2.489, 3.085, 13.874], [1.341, 3.078, 16.147], [-1.217, 4.884, 16.151], [-3.751, 3.987, 16.149], [-1.237, 2.163, 16.139], [0.061, 1.268, 18.432], [-2.491, 3.075, 18.437], [-2.514, 5.774, 18.445], [0.082, 3.984, 18.434]]}}], "run_times": ["structure search with the learned potential PET-MAD (120 atoms): 822 s on 16 vCPUs (AMD EPYC).", "r²SCAN relaxation in our DFT code (120 atoms): 127 s on 16 vCPUs (AMD EPYC).", "r²SCAN single point in our DFT code (120 atoms): 212 s on 16 vCPUs (AMD EPYC)."]}